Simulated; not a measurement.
{"material": "amorphous SiO₂/largely crystalline HfO₂ with an oxide layer of 50% B and 50% Zr", "family": "dipole layers between amorphous silica and largely crystalline hafnia", "design": {"dopant": "B", "codopant": "Zr", "share": 50}, "added_cations_1e14_per_cm2": {"B": 3.63, "Zr": 3.63}, "method": "Learned potentials made this structure. NEP89 quenched the two films, and PET-MAD relaxed them, and then, with every mass set to 25 u, melted the middle of the stack at 5000 K, held it at 3200 K for 4.5 ps, cooled it to 1400 K in 9 ps and then to 100 K, and relaxed it. r²SCAN at 500 eV (PAW, Γ point, dipole correction) then relaxed it for up to 12 steps, towards 0.12 eV/Å. Atoms tagged 0 stayed where the potentials put them, and those tagged 2 moved as one body. The undoped stacks' and crystalline oxides' values were calculated beforehand in the DFT code, with the same PAW files. A threshold shift is the vacuum step of a blank, which is the same stack with a layer of HfO₂, less this stack's.", "check_against_measurements": "This method missed its check: for six elements, differences between mean shifts were 0.32 V off, where 0.25 was allowed and predicting no change gives 0.44. That supports a large change's direction, and not its size. The other quantities are unchecked. No measured shift was compared for B. No measured shift was compared for Zr.", "limits": "There is no silicon channel, gate metal or fixed charge, and the layer was put at the interface by hand. The potentials have no explicit long-range electrostatics. PET-MAD's energies favour large dipoles more than r²SCAN's do, so it probably exaggerates differences between layers. The slab's free faces can set its gap. The melt's height is fixed by an assumed volume for each oxide, which the added thickness mostly repeats.", "note": "This is one small glass. Its step scatters from glass to glass by 0.6 to 1.2 V, depending on the layer, so only the mean of many is a prediction. A state's shares are as the DFT code divides it among the atoms, and another division would give other shares.", "zero_of_the_shifts": "The blank only adds HfO₂ to HfO₂, which should shift nothing, yet its vacuum step lies 0.26 ± 0.05 V from that of the stack with no layer, for an unknown cause. So the zero of these shifts is unsure by about that much, and those from the blank were mostly more negative than the measured ones. This layer's mean shift is negative from the blank and positive from the stack with no layer, so the calculation doesn't show which way it moves a threshold.", "threshold_shift_of_all_cells_V": {"mean": -0.126, "standard_error": 0.064, "cells": 127, "mean_from_the_stack_with_no_layer": 0.138}, "r2SCAN": {"vacuum_step_hafnia_less_silica_eV": -1.519, "slab_gap_eV": 4.288, "highest_filled_state_shares": {"O": 0.94, "Si": 0.01, "Hf": 0.02, "B": 0.02, "Zr": 0.01}, "lowest_empty_state_shares": {"O": 0.4, "Si": 0.0, "Hf": 0.59, "B": 0.0, "Zr": 0.01}, "threshold_shift_V": 0.102, "largest_force_left_eV_per_angstrom": 0.075, "dopants": {"B": {"effective_coordination_number": 2.96, "oxygen_bond_angstrom": 1.368, "share_of_its_oxygens_on_Si": 0.36, "share_of_its_oxygens_on_Hf": 0.36}, "Zr": {"effective_coordination_number": 5.0, "oxygen_bond_angstrom": 2.075, "share_of_its_oxygens_on_Si": 0.39, "share_of_its_oxygens_on_Hf": 0.56}}, "Si_O_Si_bridges": 42, "oxygens_on_one_Si": 12, "O_O_bonds": 0}, "structure_from_the_learned_potentials": {"cell_angstrom": [10.5, 10.5, 29.0], "elements": "O O O O O O Si O O O O O Si Si O O Si O O Si O O Si Si O O O Si O Si Si O O O O O Si O O O Si O O Si Si Si O Si Si Si Si Si O O Si Si O O O O O Si O O Si O O O O O O O Hf O Hf Hf O Hf Hf Hf O Hf O O O O O O O Hf Hf O Hf Hf O O O O Hf O O O Hf O O O O Hf O O O O O Hf O O O Hf Hf Hf O Hf O O O Hf Hf O O O O O O O O O O Hf Hf O O O Hf O O B Zr O O O O B O O O B Zr B O Zr O O O Zr O O", "tags": "1101110100001111010000111111010101100110101000101111100111111001100000012111212122221221212121112122112121121112211121111222212211221222212111221111111111111111111111", "positions_angstrom": [[1.14, 7.821, 14.708], [4.055, 2.029, 12.567], [5.738, 10.232, 6.369], [8.923, 8.438, 14.566], [5.055, 8.553, 12.885], [4.799, 2.024, 10.068], [6.43, 6.566, 7.597], [1.643, 6.994, 12.193], [1.25, 0.537, 7.482], [0.655, 1.933, 5.362], [3.642, 8.702, 6.807], [6.142, 5.999, 9.119], [7.262, 5.268, 14.188], [5.234, 6.994, 10.074], [10.07, 1.299, 9.145], [5.81, 0.252, 11.652], [0.728, 7.141, 7.998], [2.26, 2.013, 9.438], [9.621, 7.134, 5.452], [8.644, 1.46, 8.337], [10.139, 5.967, 7.756], [3.02, 0.403, 5.689], [4.86, 6.943, 13.026], [10.23, 1.441, 12.827], [7.582, 9.122, 12.482], [9.251, 2.083, 11.705], [9.855, 8.166, 11.846], [1.882, 6.684, 13.782], [0.461, 9.756, 5.257], [6.125, 9.216, 11.848], [0.999, 1.764, 8.519], [4.866, 6.304, 11.507], [2.16, 6.698, 7.346], [0.808, 7.321, 9.649], [8.429, 5.308, 13.066], [4.944, 6.432, 6.883], [1.363, 0.512, 5.866], [7.786, 2.313, 9.424], [9.873, 10.388, 13.096], [7.773, 0.113, 8.11], [3.57, 1.074, 9.636], [8.379, 9.39, 5.94], [2.815, 2.155, 17.719], [7.14, 9.61, 6.997], [4.124, 10.233, 6.747], [3.674, 7.267, 7.518], [6.645, 2.667, 11.832], [10.28, 2.947, 6.347], [0.365, 7.072, 11.208], [9.082, 8.979, 13.019], [2.812, 0.935, 12.46], [8.005, 2.81, 10.952], [1.406, 5.138, 14.157], [0.056, 8.493, 7.403], [9.87, 8.713, 5.95], [5.335, 1.787, 11.583], [1.304, 1.571, 12.434], [2.968, 0.039, 13.795], [6.223, 6.511, 13.858], [7.341, 1.382, 14.892], [9.905, 2.175, 14.245], [9.252, 5.818, 6.4], [8.962, 2.128, 6.885], [6.023, 8.369, 10.463], [8.837, 1.733, 15.376], [9.746, 4.379, 5.756], [3.961, 7.389, 9.113], [6.796, 8.162, 7.661], [7.65, 5.815, 6.805], [4.055, 0.388, 8.24], [0.745, 3.134, 7.662], [3.107, 0.209, 10.978], [5.224, 6.682, 22.213], [1.62, 4.225, 19.794], [5.549, 0.07, 18.364], [8.433, 4.816, 17.405], [5.224, 2.798, 23.687], [7.002, 8.066, 19.526], [3.474, 4.094, 23.317], [1.619, 0.478, 18.488], [1.724, 2.799, 23.689], [6.975, 9.345, 23.314], [10.474, 0.315, 21.928], [6.974, 2.844, 21.732], [10.368, 4.843, 18.013], [5.227, 8.05, 23.684], [5.224, 10.491, 23.739], [9.311, 0.427, 16.262], [3.472, 2.844, 21.732], [1.712, 5.734, 18.214], [3.474, 9.345, 23.314], [7.624, 9.936, 19.215], [6.972, 4.094, 23.316], [10.312, 3.34, 19.647], [5.25, 9.336, 19.97], [3.862, 8.343, 15.85], [3.474, 0.316, 21.925], [5.119, 1.603, 19.882], [8.722, 6.681, 22.214], [10.478, 8.095, 21.728], [1.762, 9.47, 19.928], [8.419, 4.193, 19.396], [10.474, 9.342, 23.316], [1.906, 1.658, 20.126], [3.475, 5.567, 21.927], [8.775, 8.228, 17.09], [3.52, 10.046, 18.2], [1.724, 6.68, 22.212], [1.496, 10.239, 16.462], [3.47, 4.62, 18.223], [8.674, 1.789, 20.08], [8.725, 8.05, 23.685], [8.724, 10.491, 23.743], [6.79, 2.934, 19.596], [6.484, 3.944, 14.552], [0.045, 1.927, 18.297], [10.475, 2.842, 21.734], [8.84, 0.719, 18.272], [0.121, 8.186, 19.588], [3.365, 3.108, 19.618], [3.582, 7.194, 17.982], [5.225, 1.431, 22.214], [3.475, 8.094, 21.73], [1.724, 5.24, 23.74], [5.224, 5.24, 23.741], [5.22, 5.576, 18.397], [1.724, 1.431, 22.216], [8.726, 2.8, 23.689], [6.433, 4.009, 17.642], [5.23, 4.157, 19.942], [8.72, 5.24, 23.743], [6.973, 5.567, 21.927], [1.76, 6.913, 20.018], [6.978, 8.095, 21.729], [1.724, 8.049, 23.683], [6.977, 0.319, 21.926], [1.725, 10.49, 23.742], [3.494, 8.459, 19.653], [10.473, 4.094, 23.318], [7.203, 6.445, 18.084], [5.26, 6.853, 20.005], [8.826, 7.285, 20.071], [8.726, 1.432, 22.217], [10.472, 5.567, 21.929], [0.696, 7.535, 17.726], [8.919, 5.144, 11.79], [10.496, 8.771, 16.104], [1.829, 3.437, 15.898], [2.13, 5.739, 16.268], [8.26, 4.39, 10.879], [8.596, 3.028, 16.407], [1.794, 4.747, 15.418], [3.523, 6.612, 13.828], [4.16, 3.071, 15.967], [5.053, 0.638, 16.364], [4.164, 7.338, 16.686], [7.196, 7.702, 16.171], [2.951, 2.935, 16.535], [6.145, 8.763, 17.531], [3.382, 10.211, 15.708], [10.305, 9.875, 18.528], [6.929, 1.589, 17.934], [5.193, 6.474, 16.456], [6.111, 2.558, 15.994], [7.993, 5.806, 15.598], [10.086, 5.669, 11.361]]}, "structure_after_r2SCAN": {"cell_angstrom": [10.5, 10.5, 29.0], "elements": "O O O O O O Si O O O O O Si Si O O Si O O Si O O Si Si O O O Si O Si Si O O O O O Si O O O Si O O Si Si Si O Si Si Si Si Si O O Si Si O O O O O Si O O Si O O O O O O O Hf O Hf Hf O Hf Hf Hf O Hf O O O O O O O Hf Hf O Hf Hf O O O O Hf O O O Hf O O O O Hf O O O O O Hf O O O Hf Hf Hf O Hf O O O Hf Hf O O O O O O O O O O Hf Hf O O O Hf O O B Zr O O O O B O O O B Zr B O Zr O O O Zr O O", "tags": "1101110100001111010000111111010101100110101000101111100111111001100000012111212122221221212121112122112121121112211121111222212211221222212111221111111111111111111111", "positions_angstrom": [[1.331, 7.8, 14.522], [4.17, 2.121, 12.458], [5.738, 10.232, 6.369], [9.051, 8.571, 14.39], [5.297, 8.671, 12.82], [4.846, 2.114, 9.965], [6.43, 6.566, 7.597], [1.921, 7.042, 12.047], [1.25, 0.537, 7.482], [0.655, 1.933, 5.362], [3.642, 8.702, 6.807], [6.142, 5.999, 9.119], [7.547, 5.366, 13.982], [5.275, 7.063, 10.026], [10.071, 1.291, 9.142], [5.985, 0.392, 11.556], [0.728, 7.141, 7.998], [2.275, 2.019, 9.418], [9.621, 7.134, 5.452], [8.644, 1.46, 8.337], [10.139, 5.967, 7.756], [3.02, 0.403, 5.689], [5.099, 7.058, 12.955], [10.398, 1.516, 12.622], [7.791, 9.202, 12.172], [9.32, 2.169, 11.61], [10.061, 8.121, 11.817], [2.143, 6.693, 13.625], [0.461, 9.756, 5.257], [6.274, 9.338, 11.693], [0.999, 1.764, 8.519], [5.009, 6.391, 11.471], [2.16, 6.698, 7.346], [0.918, 7.408, 9.593], [8.692, 5.39, 12.856], [4.944, 6.432, 6.883], [1.363, 0.512, 5.866], [7.788, 2.354, 9.37], [10.048, 10.458, 12.881], [7.773, 0.113, 8.11], [3.62, 1.132, 9.59], [8.379, 9.39, 5.94], [3.196, 2.177, 17.442], [7.14, 9.61, 6.997], [4.124, 10.233, 6.747], [3.674, 7.267, 7.518], [6.71, 2.859, 11.701], [10.28, 2.947, 6.347], [0.59, 7.081, 11.142], [9.24, 9.058, 12.831], [2.948, 1.012, 12.348], [8.092, 2.92, 10.854], [1.696, 5.116, 13.893], [0.056, 8.493, 7.403], [9.87, 8.713, 5.95], [5.444, 1.911, 11.461], [1.454, 1.645, 12.199], [3.096, 0.121, 13.674], [6.517, 6.622, 13.685], [7.682, 1.462, 14.641], [10.229, 2.257, 14.052], [9.252, 5.818, 6.4], [8.962, 2.128, 6.885], [6.028, 8.483, 10.332], [9.165, 1.809, 15.168], [9.746, 4.379, 5.756], [3.961, 7.389, 9.113], [6.796, 8.162, 7.661], [7.65, 5.815, 6.805], [4.055, 0.388, 8.24], [0.745, 3.134, 7.662], [3.266, 0.227, 10.918], [5.602, 6.755, 21.922], [1.993, 4.292, 19.501], [5.913, 0.141, 18.109], [8.778, 4.911, 17.164], [5.601, 2.871, 23.396], [7.37, 8.133, 19.246], [3.852, 4.167, 23.026], [1.966, 0.526, 18.244], [2.102, 2.871, 23.398], [7.353, 9.418, 23.023], [10.852, 0.388, 21.637], [7.352, 2.917, 21.441], [10.721, 4.909, 17.745], [5.604, 8.123, 23.394], [5.602, 10.563, 23.448], [9.638, 0.486, 16.022], [3.85, 2.916, 21.441], [2.073, 5.788, 17.925], [3.852, 9.417, 23.023], [7.965, 10.01, 18.937], [7.35, 4.167, 23.026], [10.685, 3.405, 19.355], [5.61, 9.402, 19.704], [4.237, 8.439, 15.603], [3.852, 0.389, 21.634], [5.491, 1.674, 19.613], [9.1, 6.753, 21.924], [10.855, 8.168, 21.437], [2.129, 9.524, 19.659], [8.782, 4.259, 19.139], [10.852, 9.415, 23.025], [2.279, 1.734, 19.849], [3.853, 5.64, 21.637], [9.136, 8.241, 16.9], [3.879, 10.097, 17.921], [2.101, 6.753, 21.921], [1.817, 10.262, 16.259], [3.835, 4.665, 17.925], [9.048, 1.862, 19.801], [9.102, 8.122, 23.395], [9.101, 10.564, 23.453], [7.154, 3.014, 19.32], [6.793, 4.034, 14.34], [0.418, 1.991, 18.018], [10.853, 2.915, 21.444], [9.192, 0.794, 18.023], [0.489, 8.238, 19.308], [3.734, 3.176, 19.333], [3.936, 7.243, 17.689], [5.603, 1.504, 21.923], [3.853, 8.166, 21.439], [2.102, 5.313, 23.449], [5.601, 5.313, 23.45], [5.575, 5.646, 18.118], [2.102, 1.503, 21.925], [9.103, 2.872, 23.398], [6.794, 4.082, 17.386], [5.594, 4.23, 19.667], [9.098, 5.313, 23.452], [7.35, 5.639, 21.636], [2.14, 6.973, 19.734], [7.355, 8.168, 21.438], [2.101, 8.121, 23.392], [7.354, 0.391, 21.636], [2.103, 10.562, 23.451], [3.863, 8.515, 19.366], [10.851, 4.167, 23.028], [7.54, 6.504, 17.848], [5.607, 6.928, 19.718], [9.196, 7.35, 19.795], [9.104, 1.504, 21.927], [10.85, 5.639, 21.638], [1.074, 7.604, 17.458], [9.183, 5.175, 11.598], [10.801, 8.846, 15.889], [2.176, 3.42, 15.623], [2.437, 5.736, 15.977], [8.478, 4.465, 10.682], [8.927, 3.091, 16.198], [2.111, 4.721, 15.142], [3.774, 6.693, 13.756], [4.514, 3.139, 15.697], [5.414, 0.72, 16.117], [4.546, 7.421, 16.416], [7.553, 7.8, 15.899], [3.314, 2.965, 16.263], [6.5, 8.842, 17.262], [3.72, 10.295, 15.531], [10.64, 9.944, 18.309], [7.288, 1.66, 17.673], [5.572, 6.559, 16.184], [6.459, 2.628, 15.753], [8.317, 5.884, 15.367], [10.392, 5.632, 11.216]]}, "run_times": ["melt and quench of 2 cells with the learned potential PET-MAD, 64 runs (166 atoms): 2,030 to 6,661 s each on 4 vCPUs (AMD EPYC, Intel Xeon).", "r²SCAN relaxation, 127 runs (166 atoms): 93 to 760 s each on 16 vCPUs (AMD EPYC, Intel Xeon).", "HSE06 single point, 4 runs (166 atoms): 392 to 608 s each on 16 vCPUs (AMD EPYC)."]}